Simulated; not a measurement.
{"material": "ZrRuSi on diamond(001)", "family": "contacts to diamond", "design": {"semiconductor": "diamond", "face": "(001)", "contact": "ZrRuSi", "termination": null}, "name": "ZrRuSi on diamond(001)", "semiconductor": "diamond", "semiconductor_face": "(001)", "contact": "ZrRuSi", "contact_structure": "relaxed from COD 1527597", "contact_space_group": "P-62m", "spin": "none, so any magnetic order is left out", "terminating_element": null, "segregated_element": null, "method": "Periodic cells of alternating semiconductor and contact, each with two interfaces and its own orientation of the contact, which takes the strain. The learned potential PET-MAD chose each cell's endings and arrangement. Our DFT code then relaxed all but the semiconductor's middle in r²SCAN (PAW, 480 eV). A barrier joins r²SCAN's Fermi level to the bulk's HSE06 band edges through the electrostatic potential in that middle, with spin–orbit coupling in the valence edge. It and the interface energy are means of the cell's two interfaces. The interface energy is against the bulk semiconductor and the strained contact, whose strain energy is the learned potential's, at the chemical potentials given, which are in the middle of any range that is left free, and against the pure element for any added atoms. That with no reservoir has each cell at the potentials that favour it least, of those that the two crystals allow. A relaxation has settled once its forces are under 0.12 eV/Å and the next step promises under 0.03 eV, or once they are under 0.35 eV/Å and two steps have gained under 0.03 eV.", "check_against_measurements": {"summary": "This method failed its comparison with measurements on such contacts. Against published hole barriers of 38 contacts on bare or terminated diamond, it was 0.62 eV off (root mean square), and 0.31 eV too high on average. The difference between two contacts or terminations was 0.66 eV off, which ties with the 0.67 eV of predicting none. Compounds and interface energies are unchecked. That comparison came before terminated faces were made to keep their order, and a rerun of most of those cases was no better. The calculated gap is 5.30 eV, against a measured 5.47 (as quoted by Baumann and Nemanich, Journal of Applied Physics 83, 2072, 1998). So these values are this method's, and aren't known to be a real contact's.", "properties": {}}, "notes": ["with one cell, the barrier is that of the arrangement found, and another search could give a different one", "every interface is clean and at 0 K; the search lets the outer 3 to 4 Å of each crystal mix, which for a reactive metal can take up most or all of the contact, as that may be only 11 Å thick", "the search is short and can miss the lowest arrangement, and the barriers have no image lowering or band bending", "the k-mesh is shifted to leave out the zone's centre, so states at a band's very edge aren't sampled; a negative barrier means that the Fermi level lies in the band, and its size is rough", "VASP supplied the band edges' small steps from the k-mesh to the true extrema, and the spin–orbit shift"], "electron_barrier_eV": 4.01, "hole_barrier_eV": 1.28, "hse06_band_gap_eV": 5.3, "interface_energy_J_per_m2": 3.75, "interface_energy_with_no_reservoir_J_per_m2": 5.0, "values_are": "means over the cells", "cells_without_a_result": 0, "barrier_standard_error_eV": 0.14, "barrier_standard_error_is": "from the 0.14 eV by which such a contact's cells usually scatter", "chemical_potentials_against_the_elements_eV": {"C": 0.0, "Zr": -0.99, "Ru": -0.99, "Si": -0.99}, "cells": [{"contact_face": "(10-10)", "contact_strains_percent": [6.6, -3.7], "area_angstrom2": 50.7, "formula": "C160Ru12Si12Zr16", "electron_barrier_eV": 4.01, "hole_barrier_eV": 1.28, "interface_energy_J_per_m2": 3.75, "k_mesh": [4, 4, 1], "largest_force_eV_per_angstrom": 0.237, "relaxation_settled": true, "thickest_mixed_layer_angstrom": 0.0, "contact_atoms": 40, "contact_atoms_over_3.6_angstrom_from_the_semiconductors": 26, "structure_from_the_learned_potential": {"lattice_angstrom": [[5.035, 5.035, 0.0], [-5.035, 5.035, 0.0], [3.77, 0.002, 32.022]], "species": ["Ru", "Ru", "Si", "Si", "Zr", "Zr", "Zr", "Zr", "C", "C", "C", "C", "C", "C", "C", "C", "C", "C", "C", "C", "C", "C", "C", "C", "C", "C", "C", "C", "C", "C", "C", "C", "C", "C", "C", "C", "C", "C", "C", "C", "C", "C", "C", "C", "C", "C", "C", "C", "C", "C", "C", "C", "C", "C", "C", "C", "C", "C", "C", "C", "C", "C", "C", "C", "C", "C", "C", "C", "C", "C", "C", "C", "C", "C", "C", "C", "C", "C", "C", "C", "C", "C", "C", "C", "C", "C", "C", "C", "C", "C", "C", "C", "C", "C", "C", "C", "C", "C", "C", "C", "C", "C", "C", "C", "C", "C", "C", "C", "C", "C", "C", "C", "C", "C", "C", "C", "C", "C", "C", "C", "C", "C", "C", "C", "C", "C", "C", "C", "C", "C", "C", "C", "C", "C", "C", "C", "C", "C", "C", "C", "C", "C", "C", "C", "C", "C", "C", "C", "C", "C", "C", "C", "C", "C", "C", "C", "C", "C", "C", "C", "C", "C", "C", "C", "C", "C", "C", "C", "Zr", "Zr", "Zr", "Zr", "Si", "Si", "Ru", "Ru", "Si", "Si", "Zr", "Zr", "Ru", "Ru", "Ru", "Ru", "Si", "Si", "Zr", "Zr", "Zr", "Zr", "Si", "Si", "Ru", "Ru", "Si", "Si", "Zr", "Zr", "Ru", "Ru"], "cartesian_positions_angstrom": [[4.413, 4.675, -12.267], [2.258, 6.898, -12.226], [0.172, 5.114, -11.838], [-2.392, 7.677, -11.785], [-0.059, 2.441, -10.829], [-2.359, 5.152, -10.563], [0.157, 7.623, -10.59], [2.534, 5.013, -10.186], [-0.825, 3.764, -8.875], [0.843, 1.261, -8.878], [-0.825, 1.275, -8.862], [0.827, 3.754, -8.863], [-0.849, 6.296, -8.853], [0.87, 8.826, -8.826], [-0.835, 8.814, -8.826], [0.85, 6.286, -8.823], [-1.171, 5.035, -8.046], [-1.169, 2.518, -8.027], [-3.858, 5.046, -8.044], [1.175, 2.511, -8.03], [3.881, 5.044, -8.036], [1.166, 5.026, -8.027], [-1.169, 7.554, -8.013], [1.183, 7.55, -8.005], [-2.512, 7.56, -7.208], [-2.52, 5.032, -7.206], [-2.506, 2.511, -7.202], [2.527, 5.032, -7.19], [-5.027, 5.043, -7.033], [0.002, 2.511, -7.026], [0.002, 7.556, -7.017], [-0.001, 5.031, -7.028], [-2.518, 6.293, -6.285], [2.51, 3.78, -6.273], [-2.503, 3.774, -6.276], [2.528, 6.287, -6.273], [-0.005, 8.821, -6.177], [0.0, 3.774, -6.183], [-0.004, 6.295, -6.176], [0.006, 1.252, -6.181], [1.275, 6.3, -5.344], [-1.279, 6.296, -5.34], [-3.761, 3.776, -5.343], [1.267, 3.785, -5.326], [-1.262, 3.778, -5.329], [-3.76, 6.288, -5.338], [-1.276, 8.814, -5.339], [-1.26, 1.257, -5.336], [1.273, 7.556, -4.45], [1.272, 2.513, -4.45], [-3.761, 5.028, -4.45], [3.763, 5.034, -4.449], [1.273, 5.05, -4.448], [-1.271, 2.515, -4.447], [-1.273, 5.042, -4.449], [-1.273, 7.555, -4.448], [0.0, 0.0, -3.561], [0.0, 2.518, -3.561], [-2.518, 2.518, -3.561], [-2.518, 5.036, -3.561], [2.518, 2.518, -3.561], [2.518, 5.036, -3.561], [0.0, 5.036, -3.561], [0.0, 7.553, -3.561], [0.0, 1.259, -2.67], [0.0, 3.777, -2.67], [-2.518, 3.777, -2.67], [-2.518, 6.294, -2.67], [2.518, 3.777, -2.67], [2.518, 6.294, -2.67], [0.0, 6.294, -2.67], [0.0, 8.812, -2.67], [-3.777, 3.777, -1.78], [1.259, 1.259, -1.78], [-1.259, 1.259, -1.78], [-1.259, 3.777, -1.78], [-1.259, 6.294, -1.78], [3.777, 3.777, -1.78], [1.259, 3.777, -1.78], [1.259, 6.294, -1.78], [-3.777, 5.036, -0.89], [1.259, 2.518, -0.89], [-1.259, 2.518, -0.89], [-1.259, 5.036, -0.89], [-1.259, 7.553, -0.89], [3.777, 5.036, -0.89], [1.259, 5.036, -0.89], [1.259, 7.553, -0.89], [-2.518, 2.518, 0.0], [-2.518, 5.036, 0.0], [0.0, 0.0, 0.0], [0.0, 2.518, 0.0], [0.0, 5.036, 0.0], [0.0, 7.553, 0.0], [2.518, 2.518, 0.0], [2.518, 5.036, 0.0], [-2.518, 3.777, 0.89], [-2.518, 6.294, 0.89], [0.0, 1.259, 0.89], [0.0, 3.777, 0.89], [0.0, 6.294, 0.89], [0.0, 8.812, 0.89], [2.518, 3.777, 0.89], [2.518, 6.294, 0.89], [-1.259, 1.259, 1.78], [-1.259, 3.777, 1.78], [-3.777, 3.777, 1.78], [1.259, 1.259, 1.78], [1.259, 3.777, 1.78], [1.259, 6.294, 1.78], [-1.259, 6.294, 1.78], [3.777, 3.777, 1.78], [-1.259, 2.518, 2.67], [-1.259, 5.036, 2.67], [-3.777, 5.036, 2.67], [1.259, 2.518, 2.67], [1.259, 5.036, 2.67], [1.259, 7.553, 2.67], [-1.259, 7.553, 2.67], [3.777, 5.036, 2.67], [0.0, 0.0, 3.561], [0.0, 2.518, 3.561], [-2.518, 2.518, 3.561], [-2.518, 5.036, 3.561], [2.518, 2.518, 3.561], [2.518, 5.036, 3.561], [0.0, 5.036, 3.561], [0.0, 7.553, 3.561], [-0.019, 3.775, 4.45], [-2.515, 6.294, 4.45], [-0.001, 8.812, 4.451], [2.528, 6.295, 4.448], [-2.507, 3.776, 4.449], [2.521, 3.775, 4.446], [-0.01, 6.297, 4.446], [-0.011, 1.259, 4.451], [-3.771, 3.778, 5.3], [1.251, 3.776, 5.285], [-3.781, 6.294, 5.302], [1.258, 6.294, 5.29], [-1.26, 8.813, 5.378], [-1.263, 3.776, 5.398], [-1.258, 1.252, 5.394], [-1.261, 6.3, 5.384], [1.255, 5.034, 6.129], [1.268, 7.556, 6.138], [-3.779, 5.038, 6.143], [1.247, 2.517, 6.146], [3.78, 5.027, 6.318], [-1.258, 7.557, 6.302], [-1.257, 2.514, 6.318], [-1.261, 5.047, 6.313], [0.082, 5.033, 7.124], [2.432, 5.04, 7.117], [2.413, 2.511, 7.138], [-2.606, 5.03, 7.141], [0.104, 7.556, 7.138], [-4.948, 5.039, 7.142], [2.431, 7.56, 7.149], [0.086, 2.517, 7.167], [0.419, 6.294, 7.933], [2.123, 6.313, 7.943], [2.103, 3.773, 7.932], [0.403, 3.779, 7.971], [-2.957, 6.273, 7.974], [0.426, 8.822, 7.968], [-2.936, 3.776, 7.988], [0.43, 1.251, 7.991], [-1.25, 7.528, 9.296], [1.402, 5.101, 9.7], [-1.121, 2.629, 9.68], [-3.847, 4.953, 9.937], [-1.143, 5.157, 10.899], [1.422, 2.593, 10.952], [3.502, 4.375, 11.338], [0.625, 7.187, 11.382], [0.332, 9.088, 12.753], [2.742, 6.459, 12.262], [-1.738, 7.014, 12.8], [0.751, 4.492, 12.77], [-2.277, 3.844, 12.66], [0.119, 1.449, 12.688], [0.975, 7.013, 14.152], [3.287, 4.693, 14.14], [-1.046, 5.161, 14.647], [1.435, 2.683, 14.646], [-3.737, 5.026, 15.08], [-1.295, 2.43, 14.936], [-1.218, 7.548, 16.052], [1.224, 4.95, 16.201], [1.472, 7.679, 16.491], [3.953, 5.204, 16.493], [-1.544, 4.496, 16.985], [0.769, 2.176, 16.998], [-2.18, 6.574, 18.378], [0.223, 3.943, 18.873], [-4.253, 4.499, 18.334], [-1.766, 1.976, 18.367], [0.245, 6.363, 18.477], [2.634, 3.97, 18.453]]}, "structure_relaxed_in_r2scan": {"lattice_angstrom": [[5.035, 5.035, 0.0], [-5.035, 5.035, 0.0], [3.785, 0.009, 32.031]], "species": ["Ru", "Ru", "Si", "Si", "Zr", "Zr", "Zr", "Zr", "C", "C", "C", "C", "C", "C", "C", "C", "C", "C", "C", "C", "C", "C", "C", "C", "C", "C", "C", "C", "C", "C", "C", "C", "C", "C", "C", "C", "C", "C", "C", "C", "C", "C", "C", "C", "C", "C", "C", "C", "C", "C", "C", "C", "C", "C", "C", "C", "C", "C", "C", "C", "C", "C", "C", "C", "C", "C", "C", "C", "C", "C", "C", "C", "C", "C", "C", "C", "C", "C", "C", "C", "C", "C", "C", "C", "C", "C", "C", "C", "C", "C", "C", "C", "C", "C", "C", "C", "C", "C", "C", "C", "C", "C", "C", "C", "C", "C", "C", "C", "C", "C", "C", "C", "C", "C", "C", "C", "C", "C", "C", "C", "C", "C", "C", "C", "C", "C", "C", "C", "C", "C", "C", "C", "C", "C", "C", "C", "C", "C", "C", "C", "C", "C", "C", "C", "C", "C", "C", "C", "C", "C", "C", "C", "C", "C", "C", "C", "C", "C", "C", "C", "C", "C", "C", "C", "C", "C", "C", "C", "Zr", "Zr", "Zr", "Zr", "Si", "Si", "Ru", "Ru", "Si", "Si", "Zr", "Zr", "Ru", "Ru", "Ru", "Ru", "Si", "Si", "Zr", "Zr", "Zr", "Zr", "Si", "Si", "Ru", "Ru", "Si", "Si", "Zr", "Zr", "Ru", "Ru"], "cartesian_positions_angstrom": [[4.336, 4.605, -12.237], [2.143, 6.808, -12.249], [0.098, 5.089, -11.813], [-2.419, 7.622, -11.746], [0.003, 2.531, -10.722], [-2.356, 5.17, -10.452], [0.15, 7.578, -10.552], [2.446, 4.991, -10.203], [-0.849, 3.769, -8.872], [0.862, 1.258, -8.879], [-0.844, 1.258, -8.88], [0.826, 3.762, -8.858], [-0.857, 6.293, -8.846], [0.896, 8.838, -8.854], [-0.854, 8.825, -8.853], [0.84, 6.283, -8.826], [-1.169, 5.032, -8.027], [-1.181, 2.512, -8.039], [-3.858, 5.044, -8.031], [1.177, 2.514, -8.031], [3.878, 5.04, -8.031], [1.154, 5.027, -8.013], [-1.181, 7.561, -8.027], [1.185, 7.557, -8.02], [-2.518, 7.555, -7.212], [-2.516, 5.032, -7.203], [-2.514, 2.515, -7.212], [2.518, 5.036, -7.2], [-5.029, 5.04, -7.032], [-0.003, 2.513, -7.044], [0.0, 7.561, -7.038], [-0.007, 5.029, -7.022], [-2.523, 6.294, -6.286], [2.518, 3.776, -6.286], [-2.516, 3.773, -6.281], [2.525, 6.296, -6.282], [-0.005, 8.816, -6.183], [0.004, 3.771, -6.182], [-0.002, 6.296, -6.183], [0.0, 1.26, -6.185], [1.274, 6.296, -5.345], [-1.276, 6.294, -5.346], [-3.767, 3.775, -5.343], [1.275, 3.777, -5.337], [-1.268, 3.777, -5.342], [-3.766, 6.294, -5.339], [-1.275, 8.81, -5.338], [-1.267, 1.26, -5.337], [1.272, 7.553, -4.451], [1.272, 2.518, -4.45], [-3.763, 5.033, -4.452], [3.763, 5.035, -4.451], [1.272, 5.04, -4.452], [-1.272, 2.521, -4.45], [-1.272, 5.037, -4.452], [-1.272, 7.548, -4.451], [0.0, 0.0, -3.561], [0.0, 2.518, -3.561], [-2.518, 2.518, -3.561], [-2.518, 5.036, -3.561], [2.518, 2.518, -3.561], [2.518, 5.036, -3.561], [0.0, 5.036, -3.561], [0.0, 7.553, -3.561], [0.0, 1.259, -2.67], [0.0, 3.777, -2.67], [-2.518, 3.777, -2.67], [-2.518, 6.294, -2.67], [2.518, 3.777, -2.67], [2.518, 6.294, -2.67], [0.0, 6.294, -2.67], [0.0, 8.812, -2.67], [-3.777, 3.777, -1.78], [1.259, 1.259, -1.78], [-1.259, 1.259, -1.78], [-1.259, 3.777, -1.78], [-1.259, 6.294, -1.78], [3.777, 3.777, -1.78], [1.259, 3.777, -1.78], [1.259, 6.294, -1.78], [-3.777, 5.036, -0.89], [1.259, 2.518, -0.89], [-1.259, 2.518, -0.89], [-1.259, 5.036, -0.89], [-1.259, 7.553, -0.89], [3.777, 5.036, -0.89], [1.259, 5.036, -0.89], [1.259, 7.553, -0.89], [-2.518, 2.518, 0.0], [-2.518, 5.036, 0.0], [0.0, 0.0, 0.0], [0.0, 2.518, 0.0], [0.0, 5.036, 0.0], [0.0, 7.553, 0.0], [2.518, 2.518, 0.0], [2.518, 5.036, 0.0], [-2.518, 3.777, 0.89], [-2.518, 6.294, 0.89], [0.0, 1.259, 0.89], [0.0, 3.777, 0.89], [0.0, 6.294, 0.89], [0.0, 8.812, 0.89], [2.518, 3.777, 0.89], [2.518, 6.294, 0.89], [-1.259, 1.259, 1.78], [-1.259, 3.777, 1.78], [-3.777, 3.777, 1.78], [1.259, 1.259, 1.78], [1.259, 3.777, 1.78], [1.259, 6.294, 1.78], [-1.259, 6.294, 1.78], [3.777, 3.777, 1.78], [-1.259, 2.518, 2.67], [-1.259, 5.036, 2.67], [-3.777, 5.036, 2.67], [1.259, 2.518, 2.67], [1.259, 5.036, 2.67], [1.259, 7.553, 2.67], [-1.259, 7.553, 2.67], [3.777, 5.036, 2.67], [0.0, 0.0, 3.561], [0.0, 2.518, 3.561], [-2.518, 2.518, 3.561], [-2.518, 5.036, 3.561], [2.518, 2.518, 3.561], [2.518, 5.036, 3.561], [0.0, 5.036, 3.561], [0.0, 7.553, 3.561], [-0.004, 3.778, 4.45], [-2.509, 6.293, 4.45], [-0.012, 8.812, 4.451], [2.526, 6.294, 4.451], [-2.51, 3.778, 4.451], [2.526, 3.777, 4.45], [-0.007, 6.295, 4.45], [-0.01, 1.257, 4.45], [-3.78, 3.78, 5.295], [1.261, 3.777, 5.298], [-3.778, 6.287, 5.294], [1.259, 6.297, 5.297], [-1.261, 8.812, 5.393], [-1.256, 3.781, 5.387], [-1.259, 1.262, 5.392], [-1.257, 6.288, 5.39], [1.261, 5.043, 6.151], [1.265, 7.56, 6.141], [-3.779, 5.03, 6.157], [1.253, 2.509, 6.135], [3.782, 5.035, 6.318], [-1.258, 7.548, 6.306], [-1.257, 2.525, 6.311], [-1.262, 5.035, 6.323], [0.078, 5.04, 7.136], [2.447, 5.039, 7.129], [2.415, 2.512, 7.123], [-2.602, 5.032, 7.144], [0.102, 7.557, 7.141], [-4.957, 5.032, 7.149], [2.435, 7.56, 7.14], [0.09, 2.514, 7.136], [0.404, 6.305, 7.962], [2.157, 6.32, 7.965], [2.101, 3.766, 7.937], [0.402, 3.774, 7.957], [-2.948, 6.282, 7.969], [0.416, 8.812, 7.988], [-2.911, 3.774, 7.99], [0.41, 1.253, 7.984], [-1.327, 7.51, 9.313], [1.41, 5.06, 9.661], [-1.096, 2.652, 9.565], [-3.774, 5.048, 9.832], [-1.157, 5.107, 10.857], [1.361, 2.574, 10.924], [3.408, 4.298, 11.36], [0.566, 7.129, 11.35], [0.359, 9.118, 12.602], [2.708, 6.42, 12.207], [-1.802, 6.956, 12.743], [0.728, 4.477, 12.763], [-2.31, 3.786, 12.664], [0.073, 1.415, 12.689], [0.804, 7.08, 14.111], [3.349, 4.526, 14.148], [-1.129, 5.091, 14.64], [1.369, 2.615, 14.622], [-3.829, 4.956, 15.059], [-1.378, 2.344, 14.93], [-1.311, 7.474, 16.083], [1.14, 4.862, 16.212], [1.389, 7.609, 16.503], [3.886, 5.133, 16.52], [-1.712, 4.567, 17.033], [0.835, 2.009, 16.995], [-2.154, 6.604, 18.543], [0.193, 3.906, 18.938], [-4.318, 4.441, 18.398], [-1.786, 1.963, 18.377], [0.211, 6.307, 18.48], [2.593, 3.936, 18.455]]}}], "notes_on_the_results": {"notes": ["the search could add or remove atoms at the chemical potentials given, as if from a reservoir, and the interface energy includes what that gained; had the two crystals been their only source, with pure elements left over, the same cells would give 5.00 J/m², or less if those elements reacted in turn"]}, "run_times": ["structure search with the learned potential PET-MAD, 2 runs (200 to 214 atoms): 1,247 to 1,355 s each on 16 vCPUs (AMD EPYC).", "r²SCAN relaxation in our DFT code (200 atoms): 454 s on 16 vCPUs (Intel Xeon).", "r²SCAN single point in our DFT code (200 atoms): 305 s on 16 vCPUs (AMD EPYC)."]}